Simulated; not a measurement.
{"formula": "MnB4", "space_group": "Pnnm", "property": "relaxed structure and ground state", "method": {"name": "r²SCAN+D3", "program": "dft", "in_general": "The crystal is relaxed with density functional theory in a plane-wave PAW code, using r²SCAN+D3, with spin. That is r²SCAN, a meta-GGA functional, with the D3(BJ) correction for dispersion forces. DFT starts from a learned potential's guess (PET-MAD or PET-OMat) where that lies near the starting structure, and from the starting structure too where the guess goes far. A few collinear magnetic orders are tried wherever a moment survives, and the relaxation keeps the starting symmetry unless such an order lowers it. All this is at 0 K, for perfectly ordered crystals, without zero-point energy, spin–orbit coupling or a Hubbard U. D3 adds an attraction between pairs of atoms, whose strength goes by their elements and their numbers of neighbours. It is used with Becke–Johnson damping and without its three-body term. D4 has one, but its pair terms differ too, since they depend on charges and have other fitted numbers. In the binding between layers, chains or molecules, that difference outweighed the triples in about half of 38 crystals that we compared. For some elements the pairs' strength can change abruptly with the number of neighbours, which put steps of up to 75 meV per atom in the energies of their measured crystals as we scaled the cells. Such steps turned up with Cr, Mn, Fe, Co, Ni, Ge, Mo, Tc, Ru, Pd, In, Sn, W, Re, Tl and Pb, though seldom with some of them.", "caveats": ["In our tests, without D3, r²SCAN made most magnetic metals' net moments too large, a few by over half. A weak moment can be several times too large, and even a large one may not be real."]}, "notes": ["In our tests, without D3, r²SCAN made most magnetic metals' net moments too large, a few by over half. A weak moment can be several times too large, and even a large one may not be real.", "The dispersion term of r²SCAN+D3 can change abruptly with an atom's number of neighbours. As we scaled measured crystals' cells, this put steps of up to 75 meV per atom in the energies of some with Mn. We didn't check this crystal or its elements' references for such a step. One could make its cell and energy wrong."], "structure": {"cell": {"a": 4.576, "b": 5.324, "c": 2.926}, "sites": [["Mn", "2a", 0, 0, 0], ["B", "4g", 0.1659, 0.3696, 0], ["B", "4g", 0.2351, 0.6838, 0]], "relaxed_in": "r²SCAN+D3", "starting_structure": "a calculated one from the Materials Project", "before_relaxation": {"space_group": "P2_1/c", "cell": {"a": 5.422, "b": 5.327, "c": 5.455, "beta": 114.82}, "sites": [["Mn", "4e", 0.2287, 0.0006, 0.2223], ["B", "4e", 0.1352, 0.6871, 0.362], ["B", "4e", 0.1707, 0.1299, 0.8244], ["B", "4e", 0.3367, 0.6293, 0.1582], ["B", "4e", 0.3706, 0.1814, 0.6255]]}}, "values": {"volume_Å3_per_atom": 7.13, "density_g_per_cm3": 4.57, "formation_energy_eV_per_atom": -0.257, "band_gap_eV": 0.0, "magnetic_order": "antiferromagnetic", "net_spin_moment_μB_per_formula_unit": 0.0, "largest_atomic_spin_moment_μB": 0.72}, "notes_on_the_results": {"notes": ["Relaxed MnB₄: space group Pnnm, 10 atoms in the primitive cell, 7.13 Å³ per atom, 4.57 g/cm³", "The crystal began in space group P2_1/c with 20 atoms in the primitive cell, and ended within 0.03 Å of this higher symmetry.", "Neighbours: Mn has 12 B at 2.00 to 2.23 Å. B1 has 5 B at 1.70 to 2.06 Å and 3 Mn (1 at 2.11 and 2 at 2.23 Å). B2 has 4 B (1 at 1.70, 2 at 1.82 and 1 at 1.86 Å) and 3 Mn (1 at 2.00 and 2 at 2.14 Å). The shortest Mn–Mn distance is 2.93 Å.", "DFT ends in this structure both from the starting structure and from a learned potential's guess.", "Formation energy: −0.257 eV per atom, from antiferromagnetic δ-Mn (space group Im-3m, not its usual form) and α-rhombohedral B (space group R-3m).", "Magnetism: antiferromagnetic, with no net moment. Spins are parallel out to 2.93 Å, and opposed in all of the Mn–Mn pairs at 3.80 Å and in none at 4.58 Å. The spins form alternating (010) layers, 2.7 Å apart. The moments within atomic spheres, whose radii are about 0.4 of each atom's shortest bond and so grow with it, are Mn ±0.72 μB.", "This is the lowest state found from 27 collinear starts. On one structure close to the final one, rougher runs with fewer k-points give the states these energies in meV per Mn, by the share of Mn–Mn pairs that are opposed: this order (none at 2.93 Å, all at 3.80 Å and none at 4.58 Å), −15.5; none at 2.93 Å, half at 3.80 Å and all at 4.58 Å, −8.9; none at 2.93 Å, half at 3.80 Å and none at 4.58 Å, −5.2; parallel, 0; all at 2.93 Å, half at 3.80 Å and all at 4.58 Å (0.4 μB on Mn), +128. With each relaxed and with the full k-points, this state lies 14.1 meV per Mn below parallel spins. The list leaves out further states, from +47 up.", "Parallel spins gain 34 meV per Mn over the state without moments, to which they first led, when they are relaxed from the opposed order's symmetrised structure and larger moments. That shifts atoms by up to 0.14 Å, and the gain includes any tilts or other moves that come with it. The comparison of the orders is with that state.", "Band gap (r²SCAN+D3): none, so it is a metal. Its electrons could fill whole bands, but these overlap the next by at least 1.60 eV. The density of states at the Fermi level, averaged over about 0.1 eV, is 0.05 per eV per atom."]}, "run_times": {"this_calculation": ["r²SCAN+D3 single point, 3 runs (20 atoms, 72 k-points, spin-polarised): 14 to 21 s each on 4 vCPUs (AMD EPYC), summing to 49 s.", "r²SCAN+D3 single point, 36 runs: from 4 s (20 atoms, 252 k-points, light settings) to 46 s (40 atoms, 120 k-points, spin-polarised, light settings) on 16 vCPUs, summing to 9.3 min.", "r²SCAN+D3 relaxation, 6 runs (20 atoms): from 7 s (5×5×5 k-mesh, 6 steps) to 48 s (256 k-points, spin-polarised, 5 steps) on 16 vCPUs, summing to 2.9 min.", "r²SCAN+D3 single point with band energies (10 atoms, 1,232 k-points, bands at 798 k-points, spin-polarised): 14 s on 16 vCPUs (AMD EPYC).", "s-dftd3, D3 dispersion energies at several volumes (20 atoms): 2 s on 4 vCPUs (AMD EPYC).", "Together these used 3.4 vCPU-hours."]}}